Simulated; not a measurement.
{"formula": "Ca8InSn2", "space_group": "C2/m", "property": "plasma frequency and Fermi velocity", "method": {"name": "r²SCAN", "program": "The DFT code and BoltzTraP2 26.3.1", "known_error": "In our tests on 28 metals, its plasma frequencies missed the measured ones by 13% in the median and were mostly too high, most of all in the magnets Fe and FeSn, at 1.7 and 2.6 times the measured."}, "notes": ["BoltzTraP2 interpolated the bands from 1234 irreducible k-points. The sums over the Fermi surface are at 300 K, without spin–orbit coupling. The plasma frequency is Drude's, unscreened. All electrons are taken to have one mean free path λ, which isn't calculated. Correlations that make electrons heavier are left out.", "These are the figures of the magnetic order that is given, and can change much with that order."], "caution": "The crystal's structure or ground state is in some doubt; see the notes after the results.", "values": {"plasma_frequency_eV": 1.98, "rms_fermi_velocity_1e5_m_per_s": 3.35, "resistivity_times_mean_free_path_1e-16_ohm_m2": 45.1, "lowest_plasma_frequency_eV": 1.51, "highest_plasma_frequency_eV": 2.49, "resistivity_times_mean_free_path_along_best_axis_1e-16_ohm_m2": 31.9, "resistivity_times_mean_free_path_along_worst_axis_1e-16_ohm_m2": 69.3, "spin_polarisation_of_current_percent": 11}, "structure": {"cell": {"a": 19.229, "b": 5.352, "c": 7.479, "beta": 107.03}, "sites": [["Ca", "4i", 0.0955, 0, 0.4474], ["Ca", "4i", 0.1614, 0, 0.9511], ["Ca", "4i", 0.2978, 0, 0.7047], ["Ca", "4i", 0.4717, 0, 0.2163], ["In", "2a", 0, 0, 0], ["Sn", "4i", 0.3105, 0, 0.2906]], "relaxed_in": "r²SCAN", "starting_structure": "a calculated one from the Alexandria database"}, "ground_state": {"method": "r²SCAN", "program": "dft", "energy_above_hull_meV_per_atom": 63, "magnetic_order": "ferromagnetic"}, "notes_on_the_results": {"notes": ["The plasma frequency is 2.49 eV at 7° from c, 1.82 along b and 1.51 at 7° from the normal to the bc plane, with a root mean square of 1.98.", "The resistivity times λ is 31.9 × 10⁻¹⁶ Ω m² at 6° from the normal to the ab plane, 48.2 along b and 69.3 at 6° from a, with a harmonic mean of 45.1.", "The mean plasma frequency is 1.48 eV for the majority spin and 1.32 eV for the minority spin, which add in squares. In these sums the two spins have 0.26 and 0.18 states per eV and atom, with root-mean-square velocities of 3.25 and 3.49 × 10⁵ m/s. With one relaxation time, the current's spin polarisation is 11%, in favour of the majority spin.", "The remaining notes are on the crystal's structure and ground state.", "DFT often gives a metal weak moments that the real one lacks, so this one's may not be real."]}, "run_times": {"this_property": ["r²SCAN single point with band energies, 8 runs (11 atoms, 243 k-points, spin-polarised): from 19 s (bands at 58 k-points) to 68 s (bands at 617 k-points) on 16 vCPUs (AMD EPYC), summing to 6.6 min.", "BoltzTraP2, band interpolation and Boltzmann transport, 4 runs (11 atoms): from 3 s (11 bands, 58 irreducible k-points) to 12 s (12 bands, 1,234 irreducible k-points) on 4 vCPUs (AMD EPYC), summing to 24 s.", "Together these used 1.8 vCPU-hours."]}}